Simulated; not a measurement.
{"formula": "Rb2Mo3O10", "space_group": "C2/c", "property": "electronic permittivity and Born charges", "method": {"name": "HSE06 perturbation theory, with the ions held, on the structure from r²SCAN", "program": "dft", "known_error": "In our tests of HSE06 on 19 crystals without moments, the electronic permittivity was typically 2% from the measured one, and at worst 35% too low."}, "notes": ["The indices and the reflectance, at normal incidence, hold well below the gap and above the vibrations, and the polarisability is by Clausius and Mossotti's relation. A single permittivity is a mean over directions, and the single index and the reflectance follow from the mean electronic permittivity. The principal indices are listed lowest first, and the birefringence is their spread.", "Tensors have x along a and y in the plane of a and b, and a Born tensor is that of the atom at its site's listed position, with a row for each direction of the field. An element's sites are numbered in the structure's order.", "The structure's stability wasn't tested in HSE06.", "The remaining notes are on the crystal's structure and ground state.", "In a wide-gap oxide of Ti, V, Nb, Ta, Mo or W, the gap in r²SCAN is typically 0 to 15% below the measured edge of absorption, by our tests."], "structure": {"cell": {"a": 14.16, "b": 8.179, "c": 9.232, "beta": 97.91}, "sites": [["Rb", "8f", 0.1815, 0.0851, 0.1592], ["Mo", "4e", 0, 0.7874, 0.25], ["Mo", "8f", 0.1079, 0.4283, 0.5227], ["O", "8f", 0.0248, 0.4205, 0.9068], ["O", "8f", 0.0517, 0.0823, 0.883], ["O", "8f", 0.1193, 0.2754, 0.6814], ["O", "8f", 0.142, 0.3103, 0.3859], ["O", "8f", 0.2002, 0.4395, 0.0817]], "relaxed_in": "r²SCAN", "starting_structure": "a calculated one from the Materials Project"}, "values": {"electronic_permittivity": 2.94, "refractive_index": 1.72, "principal_refractive_indices": [1.689, 1.694, 1.763], "birefringence": 0.074, "reflectance_below_the_gap": 0.069, "electronic_polarisability_Å3_per_formula_unit": 24.9, "electronic_permittivity_tensor": [[2.91, 0, -0.08], [0, 2.85, 0], [-0.08, 0, 3.07]], "born_charges_e": [{"site": "Rb", "mean": 1.39, "tensor": [[1.43, -0.15, 0.04], [0.01, 1.38, -0.03], [0.04, 0.09, 1.35]]}, {"site": "Mo1", "mean": 4.95, "tensor": [[4.49, 0, -0.01], [0, 4.48, 0], [-1.63, 0, 5.88]]}, {"site": "Mo2", "mean": 4.06, "tensor": [[3.85, 0.05, -0.3], [-0.67, 3.86, -0.76], [0.54, -1.11, 4.48]]}, {"site": "O1", "mean": -1.85, "tensor": [[-1.96, -0.76, -0.34], [-0.85, -1.68, -1.09], [-0.43, -1.5, -1.92]]}, {"site": "O2", "mean": -1.44, "tensor": [[-0.97, 0.4, -0.45], [0.55, -1.49, 1.06], [-0.39, 0.81, -1.86]]}, {"site": "O3", "mean": -1.95, "tensor": [[-1.9, -0.66, 0.85], [-0.52, -1.68, 1.21], [1.08, 1.52, -2.28]]}, {"site": "O4", "mean": -1.3, "tensor": [[-0.89, 0.69, 0.75], [0.48, -1.29, -0.7], [0.5, -0.7, -1.71]]}, {"site": "O5", "mean": -1.38, "tensor": [[-1.8, 1.03, -0.53], [0.73, -1.34, 0.17], [-0.52, 0.27, -1.01]]}]}, "ground_state": {"method": "r²SCAN", "program": "dft", "energy_above_hull_meV_per_atom": 0, "magnetic_order": "none"}, "run_times": {"this_property": ["HSE06 single point (30 atoms, 6 k-points): 26 s on 16 vCPUs (Intel Xeon).", "HSE06 DFPT permittivity and Born charges with their ground state (30 atoms, 6 k-points, further k-points of its own for the field's response): 2.3 min on 16 vCPUs (Intel Xeon).", "Together these used 44 vCPU-minutes."]}}